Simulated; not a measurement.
{"formula": "Li3Ca2TaSe6", "space_group": "C2/m", "property": "spin–orbit splittings at the band edges", "method": {"name": "r²SCAN with spin–orbit coupling", "program": "dft", "known_error": "In our tests on 11 semiconductors with no atom heavier than tellurium, r²SCAN's split-off energies were typically 5% under the measured ones (in Carrier and Wei, arXiv:cond-mat/0403409), while its gaps are usually too narrow, and its spin splittings have had only one test against measurement (Sakano et al., arXiv:1205.3005)."}, "notes": ["The bands, and so the gap, were made self-consistent with spin–orbit coupling, with no atom moved.", "The crystal has an inversion, which with time reversal keeps every level twofold, so no band's spins are split.", "Coordinates of k are in the reciprocal axes of the conventional cell.", "The remaining notes are on the crystal's structure and ground state.", "The gap in r²SCAN is typically 20 to 30% too narrow, by our tests.", "With spin–orbit coupling a gap in r²SCAN is usually too narrow, so it needn't be nearer the real one than the gap without."], "structure": {"cell": {"a": 6.947, "b": 12.173, "c": 6.746, "beta": 109.41}, "sites": [["Li", "2a", 0, 0, 0], ["Li", "4g", 0, 0.3545, 0], ["Ca", "4h", 0, 0.1695, 0.5], ["Ta", "2d", 0, 0.5, 0.5], ["Se", "4i", 0.2718, 0, 0.7376], ["Se", "8j", 0.2293, 0.3508, 0.7477]], "relaxed_in": "r²SCAN", "starting_structure": "a calculated one from the Alexandria database"}, "values": {"r²SCAN_gap_without_the_coupling_eV": 1.17, "r²SCAN_gap_with_the_coupling_eV": 1.01, "valence_top_at": "Γ", "conduction_bottom_at": "zone-boundary point k = (0.5, 0.5, −0.5)", "valence_spin_splitting_meV": 0, "valence_spin_splitting_coefficient_α_eV_Å": 0, "conduction_spin_splitting_meV": 0, "conduction_spin_splitting_coefficient_α_eV_Å": 0}, "ground_state": {"method": "r²SCAN", "program": "dft", "energy_above_hull_meV_per_atom": 38, "magnetic_order": "none"}, "notes_on_the_results": {"notes": ["Without the coupling, the valence edge at Γ has three levels within 125 meV. With it, the second pair of levels there lies 74 meV lower than the first, and the third 507 meV lower. The closest fit to one threefold level has a split-off energy of 462 meV. That doesn't count as a value, since without the coupling another level lies 653 meV lower, and the coupling here may be strong enough to mingle the two.", "Without the coupling, the conduction edge isn't a threefold level that lies clear of the other bands, so it gets no split-off energy."]}, "run_times": {"this_property": ["r²SCAN+SOC single point with band energies (12 atoms, 36 k-points, with a search for the band edges over many further k-points): 13 s on 16 vCPUs (Intel Xeon)."]}}